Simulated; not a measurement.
{"formula": "Ba3Ce2ThBi6", "space_group": "C2/m", "property": "band gap", "method": {"name": "HSE06, without phonons or spin–orbit coupling", "program": "dft", "known_error": "In our tests HSE06 closed several narrow gaps, of up to 0.3 eV, and an optical one of 0.75 eV. A zero can also be false where the real crystal has a lower symmetry."}, "notes": ["The run keeps the crystal's symmetry, so it could miss a gap that needs orbitals or charges to order.", "The remaining notes are on the crystal's structure and ground state.", "r²SCAN leaves the 4f electron of trivalent Ce at the Fermi level, which can make an insulator a metal. A partly filled 4f shell has several states in r²SCAN, and a calculation can end in one that is up to 0.1 eV per atom above the lowest."], "caution": "The crystal's structure or ground state is in some doubt; see the notes after the results.", "values": {"band_gap_eV": 0.0, "sizes_of_the_largest_moments_within_atomic_spheres_μB": {"Ce": 0.98}}, "structure": {"cell": {"a": 8.267, "b": 14.316, "c": 8.37, "beta": 109.22}, "sites": [["Ba", "2a", 0, 0, 0], ["Ba", "4g", 0, 0.3336, 0], ["Ce", "4h", 0, 0.1668, 0.5], ["Th", "2d", 0, 0.5, 0.5], ["Bi", "4i", 0.2371, 0, 0.7154], ["Bi", "8j", 0.2392, 0.3327, 0.7155]], "relaxed_in": "r²SCAN+rVV10", "starting_structure": "a calculated one from the Alexandria database"}, "ground_state": {"method": "r²SCAN+rVV10", "program": "dft", "energy_above_hull_meV_per_atom": 58, "band_gap_eV": 0.0, "band_gap_with_spin_orbit_eV": 0.0, "magnetic_order": "antiferromagnetic"}, "notes_on_the_results": {"notes": ["The remaining notes are on the crystal's structure and ground state.", "Only some starts reach its moments, and DFT often gives such a metal moments that the real one lacks, so this one's may not be real.", "Spin–orbit coupling takes the ground state's density of states at the Fermi level from 0.29 to 0.48 per eV per atom."]}, "run_times": {"this_property": ["HSE06 single point with band energies (12 atoms, 36 k-points, bands at 9 k-points, spin-polarised): 30 min on 32 vCPUs (Intel Xeon).", "PBEsol+U single point, 2 runs (12 atoms, 6 k-points, spin-polarised): 26 s to 4.1 min each on 4 vCPUs (Intel Xeon).", "PBEsol+U search for the lowest filling of the orbitals (12 atoms, 6 k-points, spin-polarised, light settings): 3.6 min on 4 vCPUs (Intel Xeon).", "HSE06 single point with band energies, with its SCF unconverged, 2 runs (12 atoms, 36 k-points, bands at 9 k-points, spin-polarised): 3.7 to 10 min each on 32 vCPUs (Intel Xeon).", "Together these used 24 vCPU-hours."]}}